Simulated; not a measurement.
{"formula": "Nb3V8Al", "space_group": "P3m1", "property": "Bader charges", "method": {"name": "r²SCAN, with Bader's analysis of the density", "program": "our DFT code", "known_error": "In our tests on over 100 crystals, our DFT code's and VASP's mean charges of an element differed by 0.01 e in the median, and by about 0.3 e at most, in perchlorates, where our DFT code's match a calculation with all the electrons."}, "notes": ["Sites are numbered by element in the order of the structure's list, and are given only where an element's atoms differ by 0.05 e or more.", "A Bader charge is not an oxidation state: in a salt it's usually smaller, and in an alloy it also counts how the atoms share the space.", "Our own script averages the atoms' charges, and gives any maximum of the density on a bond between two like atoms of a non-metal or metalloid to those atoms.", "Electrons between the atoms, as in an electride, count as an atom's unless the density has a maximum there."], "values": {"mean_charges_e": {"Nb": 0.36, "V": -0.15, "Al": 0.08}, "charges_of_unlike_sites_e": {"Nb1": 0.27, "Nb2": 0.45, "Nb3": 0.38, "V1": -0.13, "V2": -0.23, "V3": -0.13, "V4": -0.15}, "mean_basin_volumes_Å3": {"Nb": 17.2, "V": 13.9, "Al": 15.3}}, "structure": {"cell": {"a": 5.012, "c": 8.189}, "sites": [["Nb", "1a", 0, 0, 0], ["Nb", "1a", 0, 0, 0.3742], ["Nb", "1b", "1/3", "2/3", 0.4995], ["V", "1c", "2/3", "1/3", 0.439], ["V", "1c", "2/3", "1/3", 0.9403], ["V", "3d", 0.4981, 0.5019, 0.1855], ["V", "3d", 0.8366, 0.1634, 0.6865], ["Al", "1b", "1/3", "2/3", 0.8738]], "relaxed_in": "r²SCAN", "starting_structure": "a calculated one from the Alexandria database"}, "ground_state": {"method": "r²SCAN", "program": "our DFT code", "energy_above_hull_meV_per_atom": 108, "magnetic_order": "none"}, "run_times": {"this_property": ["Our DFT code, r²SCAN single point with Bader charges (12 atoms, 600 k-points): 2.5 min on 4 vCPUs (Intel Xeon)."]}}